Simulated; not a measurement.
{"formula": "HoAgS2", "space_group": "P4_32_12", "property": "band gap", "method": {"name": "HSE06, without phonons or spin–orbit coupling", "program": "our DFT code", "known_error": "In our tests on 80 compounds of Cu or Ag, HSE06 missed the measured gap by 0.35 eV on average, and was usually too narrow."}, "notes": ["HSE06's band edges were sought on its k-mesh, at points where the ground state's bands lie at or near their edges, and where its own levels pointed to a narrower gap. So a place that symmetry doesn't fix is usually taken from those bands, and is only rough.", "Real 4f levels can lie within the gap, and absorb light below it.", "Coordinates of k are in the reciprocal axes of the conventional cell.", "The remaining notes are on the crystal's structure and ground state.", "Ho is calculated as trivalent, with its 4f electrons held in the core, so their moment and levels are left out. Its PAW file is pslibrary's, regenerated with an added f projector that was set by agreement with VASP."], "values": {"band_gap_eV": 2.62, "gap_type": "indirect, but nearly direct", "valence_top_at": "near k = (0.05, 0, 0.15)", "conduction_bottom_at": "Γ", "least_direct_gap_eV": 2.64, "least_direct_gap_at": "Γ"}, "structure": {"cell": {"a": 7.6, "c": 12.378}, "sites": [["Ag", "8b", 0.0165, 0.2612, 0.3137], ["Ho", "8b", 0.001, 0.2502, 0.872], ["S", "8b", 0.0187, 0.2312, 0.6508], ["S", "8b", 0.0226, 0.2722, 0.0926]], "relaxed_in": "r²SCAN", "starting_structure": "a calculated one from the Materials Project"}, "ground_state": {"method": "r²SCAN", "program": "our DFT code", "energy_above_hull_meV_per_atom": 0, "band_gap_eV": 2.04, "magnetic_order_without_4f_moments": "none"}, "notes_on_the_results": {"notes": ["At their nearest, the two edges' k-points lie 0.09 Å⁻¹ apart.", "The remaining notes are on the crystal's structure and ground state.", "The crystal's relaxation began in space group P2_1 with 32 atoms in the primitive cell, and ended within 0.03 Å of the higher symmetry of space group P4_32_12."]}, "run_times": {"this_property": ["Our DFT code, HSE06 single point with band energies (32 atoms, 18 k-points, bands at 6 k-points): 10 min on 32 vCPUs (AMD EPYC)."]}}